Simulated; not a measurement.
{"formula": "Sr3Ce2HfP6", "space_group": "C2/m", "property": "effective masses", "method": {"name": "r²SCAN+rVV10 without spin–orbit coupling or phonons, as the bare bands' conductivity masses, averaged over each edge's carriers at 300 K", "program": "The DFT code and BoltzTraP2 26.3.1", "known_error": "We have no test on f bands, whose masses depend strongly on the functional."}, "notes": ["A carrier's mass is the harmonic mean over directions.", "The distance to the next band is the least at one k-point, among the states within 0.1 eV of the edge.", "Coordinates of k are in the reciprocal axes of the conventional cell.", "The remaining notes are on the crystal's structure and ground state.", "r²SCAN leaves the 4f electron of trivalent Ce at the Fermi level, which can make an insulator a metal. A partly filled 4f shell has several states in r²SCAN, and a calculation can end in one that is up to 0.1 eV per atom above the lowest."], "caution": "Some of these results are doubtful; see the notes after them.", "structure": {"cell": {"a": 7.104, "b": 12.306, "c": 7.289, "beta": 109}, "sites": [["Sr", "2a", 0, 0, 0], ["Sr", "4g", 0, 0.3315, 0], ["Ce", "4h", 0, 0.1663, 0.5], ["Hf", "2d", 0, 0.5, 0.5], ["P", "4i", 0.2531, 0, 0.7149], ["P", "8j", 0.2309, 0.3405, 0.7144]], "relaxed_in": "r²SCAN+rVV10", "starting_structure": "a calculated one from the Alexandria database"}, "values": {"electron_mass_mₑ": 2.1, "electron_masses_by_direction_mₑ": {"at 16° from the normal to the ab plane": 1.7, "along b": 2.3, "at 16° from a": 2.5}, "electron_density_of_states_mass_mₑ": 3.4, "effective_density_of_conduction_states_at_300_K_per_cm3": 1.5e+20, "conduction_bottom_at": "zone-boundary point k = (0, 1, 0)", "distance_to_the_next_conduction_band_eV": 0.0, "hole_mass_mₑ": 0.91, "hole_masses_by_direction_mₑ": {"along b": 0.79, "along a": 0.79, "normal to the ab plane": 1.3}, "hole_density_of_states_mass_mₑ": 1.5, "effective_density_of_valence_states_at_300_K_per_cm3": 4.8e+19, "valence_top_at": "Γ", "distance_to_the_next_valence_band_eV": 0.0}, "ground_state": {"method": "r²SCAN+rVV10", "program": "dft", "energy_above_hull_meV_per_atom": 10, "magnetic_order": "none"}, "notes_on_the_results": {"notes": ["Two bands meet at the valence top, to within 5 meV.", "The conduction band may be cerium's 4f, which r²SCAN misplaces.", "The remaining notes are on the crystal's structure and ground state.", "At its size, the gap in r²SCAN+rVV10 is typically 20 to 40% too narrow, by our tests, and can be under half the real one.", "Its Ce comes out tetravalent, with no moment, which is doubtful in a compound without N, O, F or Cl: in our tests Ce was trivalent in all 30 such compounds that had a gap and a measured structure, though most of their formulas ask for that. So the real crystal, if it exists, may have moments on Ce, and then a narrower gap or none, whatever the method's usual error."]}, "run_times": {"this_property": ["r²SCAN+rVV10 single point with band energies, 6 runs (12 atoms, 100 k-points): from 8 s (bands at 113 k-points) to 27 s (bands at 320 k-points) on 16 vCPUs, summing to 1.9 min.", "BoltzTraP2, band interpolation and Boltzmann transport (12 atoms, 17 bands, 698 irreducible k-points): 33 s on 4 vCPUs (AMD EPYC).", "Together these used 32 vCPU-minutes."]}}